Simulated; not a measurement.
{"material": "amorphous SiO₂/largely crystalline HfO₂ with an oxide layer of 50% Gd and 50% Yb", "family": "dipole layers between amorphous silica and largely crystalline hafnia", "design": {"dopant": "Gd", "codopant": "Yb", "share": 50}, "added_cations_1e14_per_cm2": {"Gd": 3.63, "Yb": 3.63}, "method": "Learned potentials made this structure. NEP89 quenched the two films, and PET-MAD relaxed them, and then, with every mass set to 25 u, melted the middle of the stack at 5000 K, held it at 3200 K for 4.5 ps, cooled it to 1400 K in 9 ps and then to 100 K, and relaxed it. r²SCAN in VASP at 420 eV (PAW, Γ point, dipole correction) then relaxed it for up to 12 steps, towards 0.12 eV/Å. Atoms tagged 0 stayed where the potentials put them, and those tagged 2 moved as one body. A threshold shift is the vacuum step of a blank, which is the same stack with a layer of HfO₂, less this stack's. The learned potential is poor for open 4f shells, so it melted Y in place of Gd, and only the DFT relaxation tells the two apart. There Gd is trivalent, with its 4f electrons held in the core, so their levels are left out of the gap. The learned potential is poor for open 4f shells, so it melted Lu in place of Yb, and only the DFT relaxation tells the two apart. There Yb is trivalent, with its 4f electrons held in the core, so their levels are left out of the gap. Our DFT code has no PAW file of Eu, Gd or Yb with 4f in the core, so VASP calculated these cells. The undoped ones are our DFT code's.", "check_against_measurements": "This method missed its check: for six elements, differences between mean shifts were 0.32 V off, where 0.25 was allowed and predicting no change gives 0.44. That supports a large change's direction, and not its size. The other quantities are unchecked. Measured with Gd alone, in other stacks: about −0.35 V from a cap of unknown dose, though +0.11 V without the gate's silicon overlayer (Caraveo-Frescas et al., Applied Physics Letters, 2012). No measured shift was compared for Yb.", "limits": "There is no silicon channel, gate metal or fixed charge, and the layer was put at the interface by hand. The potentials have no explicit long-range electrostatics. PET-MAD's energies favour large dipoles more than r²SCAN's do, so it probably exaggerates differences between layers. The slab's free faces can set its gap. The melt's height is fixed by an assumed volume for each oxide, which the added thickness mostly repeats.", "note": "This is one small glass. Its step scatters from glass to glass by 0.6 to 1.2 V, depending on the layer, so only the mean of many is a prediction. A state's shares are of its weight inside VASP's PAW spheres, and another division would give other shares.", "zero_of_the_shifts": "The blank only adds HfO₂ to HfO₂, which should shift nothing, yet its vacuum step lies 0.26 ± 0.05 V from that of the stack with no layer, for an unknown cause. So the zero of these shifts is unsure by about that much, and those from the blank were mostly more negative than the measured ones.", "threshold_shift_of_all_cells_V": {"mean": -0.424, "standard_error": 0.083, "cells": 128, "mean_from_the_stack_with_no_layer": -0.159}, "r2SCAN": {"vacuum_step_hafnia_less_silica_eV": -1.06, "slab_gap_eV": 4.084, "highest_filled_state_shares": {"O": 0.92, "Si": 0.0, "Hf": 0.08, "Yb": 0.0, "Gd": 0.0}, "lowest_empty_state_shares": {"O": 0.18, "Si": 0.02, "Hf": 0.38, "Yb": 0.24, "Gd": 0.18}, "threshold_shift_V": -0.585, "largest_force_left_eV_per_angstrom": 0.353, "dopants": {"Gd": {"effective_coordination_number": 5.48, "oxygen_bond_angstrom": 2.302, "share_of_its_oxygens_on_Si": 0.43, "share_of_its_oxygens_on_Hf": 0.57}, "Yb": {"effective_coordination_number": 5.9, "oxygen_bond_angstrom": 2.228, "share_of_its_oxygens_on_Si": 0.45, "share_of_its_oxygens_on_Hf": 0.55}}, "Si_O_Si_bridges": 42, "oxygens_on_one_Si": 12, "O_O_bonds": 0}, "structure_from_the_learned_potentials": {"cell_angstrom": [10.5, 10.5, 29.0], "elements": "O O O O O O Si Si Si O O O Si O Si Si Si Si O O O O O Si O O O Si O O Si O O O Si O O O Si O O Si O O O O O Si Si O Si O O O O O Si O O Si O Si O Si Si Si O O Si O O O O Hf Hf O Hf Hf O O Hf O O O Hf O O O O O O O Hf O Hf O O O O O Hf Hf O O O Hf Hf Hf O Hf O Hf O O O Hf O Hf O O O O O Hf O O O O O Hf O O Hf O Hf O O O Hf O O Hf Hf O O O O Yb O O Gd Yb Gd O Yb O O Gd O Yb Gd O O O", "tags": "11001100000011010001100001110101101101101100000100001011100001010101011112222112122221212122212121222122211211112112121221211112221211111111221211111111111111111111", "positions_angstrom": [[1.597, 0.65, 15.165], [3.083, 5.856, 10.619], [2.245, 6.961, 5.852], [9.739, 0.756, 5.066], [1.238, 9.847, 12.62], [7.407, 10.224, 9.684], [4.377, 3.445, 6.634], [8.325, 4.834, 6.414], [2.793, 5.748, 6.78], [3.972, 4.904, 6.001], [1.731, 2.239, 8.704], [9.006, 8.667, 5.393], [5.413, 8.247, 11.711], [4.351, 8.986, 12.705], [6.05, 4.673, 8.642], [7.816, 10.345, 11.243], [5.438, 9.182, 6.47], [8.047, 7.608, 6.19], [8.058, 1.578, 6.836], [2.33, 3.325, 10.984], [7.822, 8.289, 15.556], [2.16, 9.079, 7.603], [0.265, 2.458, 6.642], [9.608, 6.411, 8.425], [4.755, 3.789, 8.194], [6.946, 4.005, 9.764], [3.598, 2.0, 13.533], [0.418, 10.162, 11.236], [3.973, 8.956, 5.794], [7.538, 1.28, 11.99], [6.451, 1.424, 6.714], [0.699, 1.226, 10.946], [5.648, 1.486, 16.783], [10.213, 9.863, 7.273], [1.381, 9.732, 14.293], [10.371, 3.539, 10.104], [1.187, 9.284, 5.195], [5.506, 5.977, 9.453], [2.336, 4.82, 11.614], [9.506, 5.06, 7.526], [9.455, 6.039, 9.993], [4.198, 3.512, 13.509], [5.422, 9.258, 8.113], [1.712, 4.614, 7.252], [3.032, 2.526, 6.52], [6.487, 8.022, 6.064], [5.645, 2.652, 6.002], [4.024, 6.664, 9.573], [9.346, 2.083, 5.976], [3.34, 6.514, 8.093], [2.411, 8.58, 6.067], [6.914, 4.845, 7.261], [4.502, 8.027, 10.344], [8.411, 7.38, 7.799], [0.719, 9.394, 9.812], [6.685, 9.342, 11.948], [1.159, 2.545, 10.177], [0.404, 7.352, 8.196], [8.251, 6.157, 5.477], [1.647, 2.975, 7.274], [6.047, 0.08, 5.91], [4.295, 8.857, 14.357], [5.942, 1.275, 8.247], [9.933, 4.829, 10.982], [10.173, 9.781, 5.652], [5.843, 10.47, 9.171], [8.738, 3.546, 5.492], [4.941, 0.291, 10.457], [0.667, 8.96, 8.216], [3.193, 4.696, 12.989], [9.335, 9.897, 11.527], [6.025, 6.863, 12.208], [5.167, 7.628, 14.882], [1.972, 4.431, 22.402], [8.969, 4.424, 22.408], [0.22, 0.289, 22.11], [0.225, 7.014, 23.504], [7.177, 2.946, 19.872], [8.775, 0.896, 16.658], [7.223, 5.54, 22.123], [7.257, 8.319, 19.798], [7.223, 0.29, 22.117], [5.474, 5.87, 23.934], [0.204, 3.011, 21.919], [3.721, 1.761, 23.503], [9.689, 2.736, 14.292], [1.97, 0.621, 23.92], [1.964, 3.361, 16.437], [5.469, 3.059, 23.888], [3.575, 9.179, 18.186], [1.98, 8.314, 23.866], [3.739, 8.263, 21.915], [0.216, 1.762, 23.502], [8.755, 1.676, 19.666], [3.73, 7.016, 23.503], [5.828, 5.625, 16.694], [8.976, 8.311, 23.88], [5.621, 7.006, 19.593], [1.976, 5.874, 23.926], [1.964, 3.061, 23.869], [5.475, 9.676, 22.399], [9.056, 5.261, 18.218], [8.972, 0.616, 23.928], [3.725, 0.29, 22.108], [5.48, 8.312, 23.878], [9.128, 0.04, 18.468], [5.156, 5.362, 18.556], [5.475, 4.425, 22.411], [2.125, 9.208, 20.299], [3.596, 2.575, 19.789], [1.868, 4.018, 19.937], [3.773, 8.012, 19.784], [5.467, 0.616, 23.926], [8.796, 9.543, 20.256], [3.284, 6.279, 18.71], [7.219, 1.762, 23.51], [5.402, 9.405, 20.246], [8.971, 9.675, 22.401], [3.289, 1.223, 18.099], [8.978, 5.869, 23.932], [3.729, 3.012, 21.922], [0.451, 6.136, 17.633], [3.727, 5.538, 22.118], [1.86, 10.335, 18.719], [8.409, 6.954, 18.968], [5.498, 1.734, 19.767], [7.194, 9.658, 18.11], [8.963, 3.059, 23.886], [7.217, 3.009, 21.925], [1.973, 9.68, 22.395], [8.966, 4.201, 20.226], [0.222, 5.537, 22.117], [6.859, 6.532, 15.264], [3.879, 3.816, 18.193], [0.165, 2.63, 19.833], [6.933, 1.873, 14.533], [1.92, 1.449, 20.199], [0.127, 8.922, 14.844], [1.868, 4.726, 17.95], [5.514, 4.262, 20.278], [0.219, 8.262, 21.918], [7.228, 7.016, 23.51], [8.095, 2.942, 13.344], [7.229, 8.26, 21.92], [7.236, 4.005, 18.143], [8.671, 4.48, 11.946], [0.78, 5.278, 11.81], [6.42, 3.41, 16.063], [0.368, 1.224, 18.301], [0.154, 9.279, 17.959], [7.069, 10.452, 15.703], [3.505, 1.841, 15.852], [0.133, 2.108, 16.105], [7.201, 4.668, 14.284], [5.211, 0.147, 18.404], [2.713, 8.839, 14.665], [10.461, 3.7, 18.096], [5.232, 0.885, 12.5], [8.554, 5.864, 16.378], [6.57, 4.988, 11.528], [9.878, 7.806, 16.445], [4.55, 3.677, 15.092], [5.481, 3.394, 12.475], [4.951, 10.298, 14.78]]}, "structure_after_r2SCAN": {"cell_angstrom": [10.5, 10.5, 29.0], "elements": "O O O O O O Si Si Si O O O Si O Si Si Si Si O O O O O Si O O O Si O O Si O O O Si O O O Si O O Si O O O O O Si Si O Si O O O O O Si O O Si O Si O Si Si Si O O Si O O O O Hf Hf O Hf Hf O O Hf O O O Hf O O O O O O O Hf O Hf O O O O O Hf Hf O O O Hf Hf Hf O Hf O Hf O O O Hf O Hf O O O O O Hf O O O O O Hf O O Hf O Hf O O O Hf O O Hf Hf O O O O Yb O O Gd Yb Gd O Yb O O Gd O Yb Gd O O O", "tags": "11001100000011010001100001110101101101101100000100001011100001010101011112222112122221212122212121222122211211112112121221211112221211111111221211111111111111111111", "positions_angstrom": [[1.358, 0.306, 15.048], [2.987, 5.896, 10.623], [2.245, 6.961, 5.852], [9.739, 0.756, 5.066], [1.181, 9.743, 12.483], [7.342, 10.053, 9.618], [4.377, 3.445, 6.634], [8.325, 4.834, 6.414], [2.793, 5.748, 6.78], [3.972, 4.904, 6.001], [1.731, 2.239, 8.704], [9.006, 8.667, 5.393], [5.376, 8.178, 11.809], [4.283, 8.956, 12.732], [6.05, 4.673, 8.642], [7.732, 10.248, 11.158], [5.438, 9.182, 6.47], [8.047, 7.608, 6.19], [8.058, 1.578, 6.836], [2.202, 3.39, 10.935], [7.617, 7.894, 15.185], [2.16, 9.079, 7.603], [0.265, 2.458, 6.642], [9.608, 6.411, 8.425], [4.755, 3.789, 8.194], [6.912, 4.004, 9.793], [3.178, 1.89, 13.318], [0.334, 10.158, 11.172], [3.973, 8.956, 5.794], [7.4, 1.252, 11.672], [6.451, 1.424, 6.714], [0.622, 1.224, 10.907], [5.45, 1.294, 16.612], [10.213, 9.863, 7.273], [1.129, 9.458, 14.116], [10.267, 3.52, 10.034], [1.187, 9.284, 5.195], [5.457, 5.939, 9.487], [2.162, 4.875, 11.577], [9.506, 5.06, 7.526], [9.357, 6.037, 9.971], [3.828, 3.381, 13.342], [5.422, 9.258, 8.113], [1.712, 4.614, 7.252], [3.032, 2.526, 6.52], [6.487, 8.022, 6.064], [5.645, 2.652, 6.002], [3.987, 6.646, 9.59], [9.346, 2.083, 5.976], [3.34, 6.514, 8.093], [2.411, 8.58, 6.067], [6.914, 4.845, 7.261], [4.536, 7.955, 10.415], [8.411, 7.38, 7.799], [0.675, 9.395, 9.778], [6.648, 9.264, 11.973], [1.072, 2.55, 10.14], [0.404, 7.352, 8.196], [8.251, 6.157, 5.477], [1.647, 2.975, 7.274], [6.047, 0.08, 5.91], [3.954, 8.745, 14.352], [5.942, 1.275, 8.247], [9.779, 4.788, 10.926], [10.173, 9.781, 5.652], [5.81, 10.451, 9.141], [8.738, 3.546, 5.492], [4.865, 0.212, 10.393], [0.667, 8.96, 8.216], [2.931, 4.703, 12.996], [9.259, 9.884, 11.484], [5.919, 6.797, 12.463], [4.979, 7.696, 14.974], [1.453, 3.943, 21.958], [8.45, 3.937, 21.964], [-0.299, -0.198, 21.666], [-0.294, 6.526, 23.059], [6.659, 2.478, 19.447], [8.367, 0.496, 16.286], [6.704, 5.052, 21.679], [6.744, 7.888, 19.37], [6.704, -0.197, 21.673], [4.955, 5.383, 23.49], [-0.315, 2.523, 21.475], [3.202, 1.274, 23.059], [9.428, 2.372, 13.966], [1.451, 0.134, 23.476], [1.548, 3.1, 16.078], [4.95, 2.571, 23.443], [3.094, 8.763, 17.765], [1.461, 7.826, 23.422], [3.22, 7.776, 21.47], [-0.303, 1.275, 23.058], [8.251, 1.242, 19.23], [3.211, 6.529, 23.058], [5.439, 5.325, 16.31], [8.457, 7.824, 23.436], [5.128, 6.57, 19.167], [1.457, 5.387, 23.482], [1.444, 2.573, 23.425], [4.956, 9.188, 21.954], [8.607, 4.862, 17.887], [8.453, 0.128, 23.484], [3.205, -0.197, 21.664], [4.961, 7.825, 23.434], [8.667, -0.405, 18.087], [4.725, 4.934, 18.128], [4.956, 3.938, 21.966], [1.634, 8.762, 19.858], [3.15, 2.151, 19.385], [1.391, 3.579, 19.569], [3.291, 7.587, 19.346], [4.947, 0.128, 23.481], [8.287, 9.09, 19.83], [2.824, 5.855, 18.291], [6.7, 1.275, 23.066], [4.898, 8.963, 19.797], [8.452, 9.188, 21.956], [2.876, 0.824, 17.716], [8.459, 5.381, 23.488], [3.21, 2.524, 21.477], [-0.016, 5.727, 17.366], [3.208, 5.05, 21.674], [1.42, 9.926, 18.313], [7.907, 6.526, 18.602], [5.009, 1.257, 19.421], [6.737, 9.228, 17.678], [8.443, 2.572, 23.441], [6.698, 2.521, 21.48], [1.454, 9.192, 21.95], [8.475, 3.739, 19.817], [-0.298, 5.049, 21.673], [6.512, 6.262, 14.922], [3.427, 3.4, 17.796], [-0.323, 2.193, 19.429], [6.595, 1.58, 14.131], [1.466, 1.021, 19.777], [-0.2, 8.672, 14.478], [1.432, 4.353, 17.625], [4.995, 3.79, 19.853], [-0.3, 7.774, 21.473], [6.708, 6.528, 23.065], [7.883, 2.705, 13.03], [6.71, 7.773, 21.475], [6.748, 3.686, 17.82], [8.534, 4.391, 11.875], [0.606, 5.304, 11.753], [6.18, 3.107, 15.732], [-0.114, 0.774, 17.965], [-0.281, 8.865, 17.572], [6.711, 10.033, 15.352], [3.187, 1.637, 15.671], [-0.215, 1.747, 15.827], [6.85, 4.413, 13.858], [4.751, -0.266, 17.968], [2.388, 8.452, 14.465], [10.001, 3.275, 17.716], [4.975, 0.879, 12.416], [8.111, 5.407, 16.021], [6.348, 4.891, 11.585], [9.612, 7.373, 16.032], [4.284, 3.409, 14.899], [5.054, 3.291, 12.237], [4.364, 10.234, 14.869]]}, "run_times": ["melt and quench of 2 cells with the learned potential PET-MAD, 64 runs (164 atoms): 2,868 to 4,470 s each on 4 vCPUs (AMD EPYC, Intel Xeon).", "r²SCAN relaxation in VASP, 128 runs (164 atoms): 917 to 5,126 s each on 16 vCPUs (AMD EPYC, Intel Xeon).", "HSE06 single point in VASP, 4 runs (164 atoms): 1,371 to 2,022 s each on 16 vCPUs (AMD EPYC, Intel Xeon)."]}